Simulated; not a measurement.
{"formula": "TlCaVS4", "space_group": "P2_1/m", "property": "effective masses", "method": {"name": "r²SCAN+rVV10 without spin–orbit coupling or phonons, as the bare bands' conductivity masses, averaged over each edge's carriers at 300 K", "program": "The DFT code and BoltzTraP2 26.3.1", "known_error": "In our tests against HSE06 with spin–orbit coupling, r²SCAN's mean masses were 8% off for the electrons of 12 semiconductors and 13% off for the holes of nine, which were mostly too light."}, "notes": ["A carrier's mass is the harmonic mean over directions.", "The distance to the next band is the least at one k-point, among the states within 0.1 eV of the edge.", "Coordinates of k are in the reciprocal axes of the conventional cell.", "The remaining notes are on the crystal's structure and ground state.", "The gap in r²SCAN+rVV10 is typically 20 to 30% too narrow, by our tests."], "structure": {"cell": {"a": 6.504, "b": 6.562, "c": 8.555, "beta": 107.92}, "sites": [["Tl", "2e", 0.2289, 0.25, 0.4342], ["Ca", "2e", 0.2676, 0.25, 0.9509], ["V", "2e", 0.7106, 0.25, 0.8183], ["S", "2e", 0.9024, 0.25, 0.0697], ["S", "2e", 0.9074, 0.25, 0.6587], ["S", "4f", 0.5049, 0.0059, 0.2289]], "relaxed_in": "r²SCAN+rVV10", "starting_structure": "a calculated one from the Alexandria database"}, "values": {"electron_mass_mₑ": 1.5, "electron_masses_by_direction_mₑ": {"along b": 0.83, "at 15° from a": 1.5, "at 15° from the normal to the ab plane": 5.9}, "electron_density_of_states_mass_mₑ": 1.7, "effective_density_of_conduction_states_at_300_K_per_cm3": 5.6e+19, "conduction_bottom_at": "Γ", "distance_to_the_next_conduction_band_eV": 0.2, "hole_mass_mₑ": 1.1, "hole_masses_by_direction_mₑ": {"along b": 0.46, "at 4° from a": 2.7, "at 4° from the normal to the ab plane": 7.1}, "hole_density_of_states_mass_mₑ": 3.2, "effective_density_of_valence_states_at_300_K_per_cm3": 1.4e+20, "valence_top_at": "near k = (0.24, 0, −0.03)", "distance_to_the_next_valence_band_eV": 0.02}, "ground_state": {"method": "r²SCAN+rVV10", "program": "dft", "energy_above_hull_meV_per_atom": 37, "magnetic_order": "none"}, "run_times": {"this_property": ["r²SCAN+rVV10 single point with band energies, 6 runs (14 atoms, 30 k-points): from 11 s (bands at 53 k-points) to 32 s (bands at 320 k-points) on 16 vCPUs (Intel Xeon), summing to 2.2 min.", "r²SCAN+rVV10 single point with band energies (14 atoms, 30 k-points, bands at 1 k-point): 15 s on 4 vCPUs (Intel Xeon).", "BoltzTraP2, band interpolation and Boltzmann transport (14 atoms, 8 bands, 823 irreducible k-points): 27 s on 4 vCPUs (Intel Xeon).", "Together these used 38 vCPU-minutes."]}}